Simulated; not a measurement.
{"formula": "MnNbS4", "space_group": "P2/m", "property": "band gap", "method": {"name": "HSE06, without phonons or spin–orbit coupling", "program": "dft", "known_error": "In our tests HSE06 left no gap in two magnets that are measured to have one of about 1 eV or more."}, "notes": ["The calculation keeps the crystal's symmetry, so it could miss a gap that needs orbitals or charges to order, or atoms to pair.", "Spin–orbit coupling, which is left out, can open a gap in a partly filled 4d or 5d shell.", "The remaining notes are on the crystal's structure and ground state.", "Without a U, r²SCAN+rVV10 can turn an insulating sulfide or selenide with moments into a metal, as r²SCAN did GaV₄S₈ in our tests, though most such metals had no gap in HSE06 either.", "r²SCAN+rVV10 can give a metal moments that are too large, or that the real one lacks, and can choose the wrong order."], "values": {"band_gap_eV": 0.0}, "structure": {"cell": {"a": 5.923, "b": 3.436, "c": 6.152, "beta": 107.84}, "sites": [["Mn", "1a", 0, 0, 0], ["Nb", "1e", 0.5, 0.5, 0], ["S", "2m", 0.2433, 0, 0.756], ["S", "2n", 0.2391, 0.5, 0.2367]], "relaxed_in": "r²SCAN+rVV10", "starting_structure": "a calculated one from the Alexandria database"}, "ground_state": {"method": "r²SCAN+rVV10", "program": "dft", "energy_above_hull_meV_per_atom": 81, "band_gap_eV": 0.0, "magnetic_order": "ferromagnetic"}, "notes_on_the_results": {"notes": ["Neither spin has a gap at the Fermi level in HSE06."]}, "run_times": {"this_property": ["HSE06 single point with band energies, 2 runs (6 atoms, 128 k-points, bands at 7 k-points, spin-polarised): 39 to 44 s each on 16 vCPUs (AMD EPYC).", "PBEsol+U single point, 6 runs (6 atoms, 30 k-points, spin-polarised): 5 to 7 s each on 4 vCPUs (AMD EPYC), summing to 37 s.", "PBEsol+U search for the lowest filling of the orbitals (6 atoms, 30 k-points, spin-polarised, light settings): 15 s on 4 vCPUs (AMD EPYC).", "Together these used 26 vCPU-minutes."]}}